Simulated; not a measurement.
{"series": "The residual resistivity of amorphous Ru–W–N with about 25 at.% N", "what_changes": "the share of W, in place of Ru", "about": "These values are gathered from the members' own records, and the series may have further members that aren't given here. A pair of members is compared in the methods that have both. The methods disagree on it if two put it in opposite orders, each by more than any stated margin, and it's otherwise too close to tell if one is within that margin. Signs are counted likewise. A percentage is null where the mean size is within the margin. Agreement between methods doesn't show that they're right.", "quantities": [{"quantity": "the residual resistivity, in µΩ·cm", "methods_and_checks": ["The Kubo–Greenwood formula on plane-wave DFT in VASP, with our own extrapolation from an added scattering rate η to none, in three glasses of about 140 atoms that a learned potential quenched, with their atoms at rest after relaxations by a learned potential and then PBEsol. The cells' scatter leaves a value unsure by several per cent or more, in all the methods alike, so close members' order is unsure. We haven't tested the size of the glass's cell, or the speed of its quench. This method missed its lab check on glasses. r²SCAN (or PBEsol, for one with moments) was off by a factor of 1.5 on average, where our limit for passing is 1.35, against the measured resistivities of 14 amorphous alloys of transition metals with Si, Al or N. It was too low for 12 of them, and sevenfold too low for the richest in Si. It also put two of Ti with Si in the wrong order, among three pairs that differ only in composition. All were of two elements, only one had N, and none had Cu, Ru, Rh, Ir, B, C, O or two transition metals."], "members": [{"member": "15.0 at.% W", "r²SCAN": 142.0, "PBEsol": 138.0, "LDA": 137.0}, {"member": "30.0 at.% W", "r²SCAN": 165.0, "PBEsol": 156.0, "LDA": 155.0}, {"member": "45.0 at.% W", "r²SCAN": 177.0, "PBEsol": 168.0, "LDA": 166.0}], "agreement": {"margin": 10.0, "all methods": {"on_each_member's_sign": {"agree": 3, "disagree": 0}, "on_each_pair's_order": {"agree": 3, "disagree": 0}}, "PBEsol against r²SCAN": {"on_each_member's_sign": {"agree": 3, "disagree": 0}, "on_each_pair's_order": {"agree": 3, "disagree": 0}, "mean_difference": -7.33, "mean_absolute_difference_as_percent_of_the_mean_size": 4.5, "mean_absolute_difference_in_changes_between_members_as_percent_of_their_mean_size": 14.3}, "LDA against r²SCAN": {"on_each_member's_sign": {"agree": 3, "disagree": 0}, "on_each_pair's_order": {"agree": 3, "disagree": 0}, "mean_difference": -8.67, "mean_absolute_difference_as_percent_of_the_mean_size": 5.4, "mean_absolute_difference_in_changes_between_members_as_percent_of_their_mean_size": 17.1}}}]}